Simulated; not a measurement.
{"formula": "SbSBr", "space_group": "Pnma", "property": "dielectric response", "method": {"name": "r²SCAN perturbation theory for the field, and r²SCAN+rVV10 finite displacements for the vibrations, at 0 K", "program": "dft", "known_error": "In our tests against measurements, in r²SCAN, electronic permittivities of main-group and closed-shell compounds were typically 4% too high (65 crystals), and static ones over 40 were from 6 to 130% too high, the largest worst (8, mostly measured at room temperature)."}, "notes": ["The indices and the reflectance, at normal incidence, hold well below the gap and above the vibrations, and the polarisability is by Clausius and Mossotti's relation. A single permittivity is a mean over directions, and the single index and the reflectance follow from the mean electronic permittivity. The principal indices are listed lowest first, and the birefringence is their spread.", "Tensors have x along a and y in the plane of a and b, and a Born tensor is that of the atom at its site's listed position, with a row for each direction of the field.", "The listed frequencies are harmonic, at Γ and transverse, with each degenerate set given once. Stability away from Γ wasn't calculated.", "The values leave out spin–orbit coupling.", "The remaining notes are on the crystal's structure and ground state.", "The gap in r²SCAN+rVV10 is typically 20 to 30% too narrow, by our tests."], "values": {"static_permittivity": 98.9, "electronic_permittivity": 7.51, "ionic_permittivity": 91.4, "refractive_index": 2.74, "principal_refractive_indices": [2.401, 2.668, 3.108], "birefringence": 0.707, "reflectance_below_the_gap": 0.217, "electronic_polarisability_Å3_per_formula_unit": 13.1, "static_permittivity_tensor": [[8.41, 0, 0], [0, 272, 0], [0, 0, 16.4]], "electronic_permittivity_tensor": [[5.77, 0, 0], [0, 9.66, 0], [0, 0, 7.12]], "born_charges_e": [{"site": "Sb", "mean": 4.05, "tensor": [[2.23, 0, 0.08], [0, 6.25, 0], [0.92, 0, 3.66]]}, {"site": "S", "mean": -1.96, "tensor": [[-0.93, 0, 0.06], [0, -3.18, 0], [0.79, 0, -1.76]]}, {"site": "Br", "mean": -2.09, "tensor": [[-1.3, 0, 0.62], [0, -3.06, 0], [0.91, 0, -1.9]]}], "infrared_active_frequencies_cm-1": [34, 45, 60, 78, 93, 131, 135, 197, 262, 271, 321, 325], "permittivity_that_each_adds": [86.1, 0.17, 1.46, 0.01, 0.4, 1.19, 0.19, 1.34, 0.29, 0.04, 0.13, 0.09], "other_optical_frequencies_cm-1": [24, 42, 47, 50, 59, 61, 79, 84, 89, 94, 121, 135, 147, 170, 196, 230, 232, 256, 264, 322, 326], "highest_polar_longitudinal_frequency_cm-1": 333}, "structure": {"cell": {"a": 8.332, "b": 3.948, "c": 9.774}, "sites": [["Sb", "4c", 0.1199, 0.25, 0.1331], ["S", "4c", 0.339, 0.25, 0.4531], ["Br", "4c", 0.0129, 0.25, 0.6762]], "relaxed_in": "r²SCAN+rVV10", "starting_structure": "a measured one from the Crystallography Open Database"}, "ground_state": {"method": "r²SCAN+rVV10", "program": "dft", "energy_above_hull_meV_per_atom": 0, "magnetic_order": "none"}, "notes_on_the_results": {"notes": ["Of the 91.4 that the ions add to the mean permittivity, 86.1 comes from the vibration at 34 cm⁻¹ (kinetic energy 54% Br and 44% Sb). The polar vibrations' mean frequency, weighted by what each adds and taken over inverse squares, is 35 cm⁻¹.", "The lowest optical vibration's kinetic energy is 93% Sb, and the highest one's 91% S.", "The structure's symmetry forbids piezoelectricity."]}, "run_times": {"this_property": ["r²SCAN+rVV10 finite-difference Γ-point phonons with their ground state (12 atoms, 60 k-points): 52 s on 16 vCPUs (AMD EPYC).", "r²SCAN DFPT permittivity and Born charges with their ground state (12 atoms, 60 k-points, further k-points of its own for the field's response): 17 s on 16 vCPUs (Intel Xeon).", "Together these used 18 vCPU-minutes."]}}